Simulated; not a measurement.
{"formula": "CaCuF4", "space_group": "I4/mcm", "property": "shifts of the vibrations at Γ with pressure", "method": {"name": "harmonic modes at Γ, from force constants by displacements in r²SCAN, in cells with 2% less and more volume, with the shape and atoms relaxed, in the same magnetic order", "program": "The DFT code, with our own scripts for the modes and their slopes", "known_error": "We haven't tested a magnet's slopes against measurement, but in 14 insulators without moments, half of 62 measured slopes, all under 10 cm⁻¹ per GPa, were met within 0.4."}, "notes": ["A Grüneisen parameter is −d ln ν/d ln V, and a slope is that times the frequency over the bulk modulus, both at zero pressure and 0 K.", "In our tests, two codes' Grüneisen parameters differed by up to 0.15 for lines above 170 cm⁻¹, and mostly by up to 0.4 for those from 90 to 150, and none under 90 was compared. For a line near 90 cm⁻¹ that pressure softens fast, they were −5.9 and −4.4.", "Polar modes are taken at their transverse frequencies.", "The remaining notes are on the crystal's structure and ground state.", "r²SCAN can choose the wrong magnetic order, or give one to a crystal that really has none."], "caution": "The crystal's structure or ground state is in some doubt; see the notes after the results.", "structure": {"cell": {"a": 5.388, "c": 10.293}, "sites": [["Ca", "4a", 0, 0, 0.25], ["Cu", "4d", 0, 0.5, 0], ["F", "16l", 0.1787, 0.6787, 0.1278]], "relaxed_in": "r²SCAN", "starting_structure": "a measured one from the Crystallography Open Database"}, "values": {"highest_mode_slope_cm-1_per_GPa": 5.7, "highest_mode_gruneisen_parameter": 0.97, "least_gruneisen_parameter_of_modes_from_50_cm-1": -0.8, "modes": [{"frequency_cm-1": 104, "symmetry": "B1u", "allowed_in": "neither Raman nor infrared", "gruneisen_parameter": 1.8, "slope_cm-1_per_GPa": 2.1, "kinetic_energy_and_motion": "F 53%, Cu 47%; shifts CuF₄ groups"}, {"frequency_cm-1": 105, "symmetry": "Eg", "allowed_in": "Raman", "gruneisen_parameter": -0.8, "slope_cm-1_per_GPa": -1.0, "kinetic_energy_and_motion": "F 99%; turns CuF₄ groups"}, {"frequency_cm-1": 119, "symmetry": "Eu", "allowed_in": "infrared", "gruneisen_parameter": 0.5, "slope_cm-1_per_GPa": 0.7, "kinetic_energy_and_motion": "Cu 79%, F 20%; shifts CuF₄ groups"}, {"frequency_cm-1": 180, "symmetry": "A2g", "allowed_in": "neither Raman nor infrared", "gruneisen_parameter": 0.58, "slope_cm-1_per_GPa": 1.2, "kinetic_energy_and_motion": "Ca 87%"}, {"frequency_cm-1": 187, "symmetry": "A2u", "allowed_in": "infrared", "gruneisen_parameter": -0.78, "slope_cm-1_per_GPa": -1.7, "kinetic_energy_and_motion": "F 85%; bends CuF₄ groups"}, {"frequency_cm-1": 195, "symmetry": "Eu", "allowed_in": "infrared", "gruneisen_parameter": 0.92, "slope_cm-1_per_GPa": 2.1, "kinetic_energy_and_motion": "Ca 54%, Cu 25%, F 21%"}, {"frequency_cm-1": 201, "symmetry": "B1g", "allowed_in": "Raman", "gruneisen_parameter": 2.76, "slope_cm-1_per_GPa": 6.4, "kinetic_energy_and_motion": "F 100%; turns CuF₄ groups"}, {"frequency_cm-1": 207, "symmetry": "B2u", "allowed_in": "neither Raman nor infrared", "gruneisen_parameter": 2.7, "slope_cm-1_per_GPa": 6.4, "kinetic_energy_and_motion": "F 100%; bends CuF₄ groups"}, {"frequency_cm-1": 248, "symmetry": "Eu", "allowed_in": "infrared", "gruneisen_parameter": 0.81, "slope_cm-1_per_GPa": 2.3, "kinetic_energy_and_motion": "F 71%, Cu 26%; bends CuF₄ groups"}, {"frequency_cm-1": 248, "symmetry": "A1g", "allowed_in": "Raman", "gruneisen_parameter": -0.01, "slope_cm-1_per_GPa": 0.0, "kinetic_energy_and_motion": "F 100%; bends CuF₄ groups"}, {"frequency_cm-1": 249, "symmetry": "Eg", "allowed_in": "Raman", "gruneisen_parameter": 2.28, "slope_cm-1_per_GPa": 6.5, "kinetic_energy_and_motion": "F 95%; turns CuF₄ groups"}, {"frequency_cm-1": 255, "symmetry": "B2g", "allowed_in": "Raman", "gruneisen_parameter": 0.7, "slope_cm-1_per_GPa": 2.1, "kinetic_energy_and_motion": "F 100%; bends CuF₄ groups"}, {"frequency_cm-1": 266, "symmetry": "Eg", "allowed_in": "Raman", "gruneisen_parameter": 2.05, "slope_cm-1_per_GPa": 6.3, "kinetic_energy_and_motion": "Ca 94%"}, {"frequency_cm-1": 276, "symmetry": "A2u", "allowed_in": "infrared", "gruneisen_parameter": 1.87, "slope_cm-1_per_GPa": 5.9, "kinetic_energy_and_motion": "Ca 75%"}, {"frequency_cm-1": 277, "symmetry": "B1u", "allowed_in": "neither Raman nor infrared", "gruneisen_parameter": 0.16, "slope_cm-1_per_GPa": 0.5, "kinetic_energy_and_motion": "F 74%, Cu 26%; bends CuF₄ groups"}, {"frequency_cm-1": 311, "symmetry": "A2g", "allowed_in": "neither Raman nor infrared", "gruneisen_parameter": 2.66, "slope_cm-1_per_GPa": 9.5, "kinetic_energy_and_motion": "F 87%; turns CuF₄ groups"}, {"frequency_cm-1": 323, "symmetry": "Eu", "allowed_in": "infrared", "gruneisen_parameter": 2.06, "slope_cm-1_per_GPa": 7.7, "kinetic_energy_and_motion": "F 77%, Ca 20%; bends CuF₄ groups"}, {"frequency_cm-1": 342, "symmetry": "A1u", "allowed_in": "neither Raman nor infrared", "gruneisen_parameter": 1.74, "slope_cm-1_per_GPa": 6.8, "kinetic_energy_and_motion": "F 100%; bends CuF₄ groups"}, {"frequency_cm-1": 394, "symmetry": "Eg", "allowed_in": "Raman", "gruneisen_parameter": 1.31, "slope_cm-1_per_GPa": 5.9, "kinetic_energy_and_motion": "F 100%; stretches Cu–F antisymmetrically"}, {"frequency_cm-1": 463, "symmetry": "A2u", "allowed_in": "infrared", "gruneisen_parameter": 0.99, "slope_cm-1_per_GPa": 5.2, "kinetic_energy_and_motion": "F 61%, Cu 39%; stretches Cu–F antisymmetrically"}, {"frequency_cm-1": 470, "symmetry": "B1u", "allowed_in": "neither Raman nor infrared", "gruneisen_parameter": 1.13, "slope_cm-1_per_GPa": 6.1, "kinetic_energy_and_motion": "F 73%, Cu 27%; stretches Cu–F antisymmetrically"}, {"frequency_cm-1": 475, "symmetry": "Eu", "allowed_in": "infrared", "gruneisen_parameter": 1.16, "slope_cm-1_per_GPa": 6.4, "kinetic_energy_and_motion": "F 69%, Cu 31%; stretches Cu–F antisymmetrically"}, {"frequency_cm-1": 501, "symmetry": "A1g", "allowed_in": "Raman", "gruneisen_parameter": 0.94, "slope_cm-1_per_GPa": 5.4, "kinetic_energy_and_motion": "F 100%; stretches Cu–F symmetrically"}, {"frequency_cm-1": 509, "symmetry": "B2g", "allowed_in": "Raman", "gruneisen_parameter": 0.97, "slope_cm-1_per_GPa": 5.7, "kinetic_energy_and_motion": "F 100%; stretches Cu–F symmetrically"}], "bulk_modulus_GPa": 87, "percent_change_of_axes_for_1_percent_of_volume": {"a": 0.39, "c": 0.22}}, "ground_state": {"method": "r²SCAN", "program": "dft", "energy_above_hull_meV_per_atom": 0, "magnetic_order": "antiferromagnetic"}, "notes_on_the_results": {"notes": ["A separate calculation of its harmonic spectrum, by frozen waves, found no imaginary mode at its own wavevectors.", "The remaining notes are on the crystal's structure and ground state.", "Without a U, the gap in r²SCAN of a compound with moments on an open d shell can be several times too narrow."]}, "run_times": {"this_property": ["r²SCAN relaxation in a fixed cell, 5 runs (24 atoms, 128 k-points, spin-polarised): from 8 s (1 step) to 29 s (4 steps) on 16 vCPUs (AMD EPYC), summing to 79 s.", "r²SCAN finite-difference Γ-point phonons with their ground state, 3 runs (24 atoms, 75 k-points, spin-polarised): 1.8 to 2.9 min each on 16 vCPUs (AMD EPYC), summing to 6.5 min.", "Together these used 2.1 vCPU-hours."]}}